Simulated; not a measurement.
{"formula": "Tl6MoO12", "space_group": "R-3", "property": "electric field gradients and quadrupole couplings", "method": {"name": "r²SCAN", "program": "dft", "known_error": "In our tests on 74 crystals, 83 quadrupole couplings of various elements lay typically 10% from the measured ones, and within 25% four times in five, though small ones can be far off."}, "notes": ["The gradients are for atoms at rest. Vzz is the tensor's principal value of largest size. A coupling is the size of eQVzz/h, for the isotope's tabulated quadrupole moment Q (Stone, IAEA, INDC(NDS)-0833, 2021). A site's number counts its element's sites in the structure's order.", "Spin–orbit coupling is left out, which can move the gradients at and beside Tl. In our tests it moved some heavy elements' by next to nothing, and Bi's in Bi₂Se₃ by over half.", "We haven't compared a gradient at Tl with measurement, so the known error doesn't cover it."], "caution": "Some of these results are doubtful; see the notes after them.", "values": {"sites": {"Tl": {"Vzz_1e21_V_per_m2": -31.7, "asymmetry": 0.63}, "Mo": {"Vzz_1e21_V_per_m2": 2.11, "asymmetry": 0.0, "isotope": "95Mo", "quadrupole_coupling_size_MHz": 1.12, "highest_NQR_line_MHz": 0.336}, "O1": {"Vzz_1e21_V_per_m2": -6.17, "asymmetry": 0.88, "Vzz_axis": "at 87° to its shortest bond (to Tl)", "isotope": "17O", "quadrupole_coupling_size_MHz": 3.82, "highest_NQR_line_MHz": 1.03}, "O2": {"Vzz_1e21_V_per_m2": -3.03, "asymmetry": 0.58, "Vzz_axis": "at 76° to its shortest bond (to Mo)", "isotope": "17O", "quadrupole_coupling_size_MHz": 1.88, "highest_NQR_line_MHz": 0.532}}}, "structure": {"cell": {"a": 9.762, "c": 9.397}, "sites": [["Tl", "18f", 0.0421, 0.2561, 0.652], ["Mo", "3a", 0, 0, 0], ["O", "18f", 0.0201, 0.2225, 0.397], ["O", "18f", 0.0251, 0.175, 0.8862]], "relaxed_in": "r²SCAN", "starting_structure": "a calculated one from the Alexandria database"}, "ground_state": {"method": "r²SCAN", "program": "dft", "energy_above_hull_meV_per_atom": 11, "magnetic_order": "none"}, "notes_on_the_results": {"notes": ["By Löwdin's projections, O1's p orbital along the axis of Vzz holds 1.73 electrons, and the two across it 1.58 each on average; O2's p orbital along the axis of Vzz holds 1.68 electrons, and the two across it 1.60 each on average. These counts move charge from anions to cations, so they compare only between sites with like neighbours, and to about 0.03 electron. In our tests an imbalance of under 0.2 electron followed the gradient poorly.", "Where the asymmetry is near 1, Vzz's sign and axis say little.", "The remaining notes are on the crystal's structure and ground state.", "At its size, the gap in r²SCAN is typically 20 to 40% too narrow, by our tests, and can be under half the real one."]}, "run_times": {"this_property": ["r²SCAN single point with electric field gradients (19 atoms, 160 k-points): 29 s on 4 vCPUs (Intel Xeon).", "r²SCAN single point (19 atoms, 160 k-points): 28 s on 4 vCPUs (Intel Xeon).", "Together these used 3.8 vCPU-minutes."]}}